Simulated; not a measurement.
{"formula": "Pb2NiPdO6", "space_group": "R3", "property": "magnetic ordering temperature, exchange couplings and magnons", "method": {"name": "r²SCAN+U (U = 2.4 eV on Ni) fit to collinear orders' energies, with a classical Monte Carlo", "program": "The DFT code and UppASD 6.0.2", "known_error": "On oxides and fluorides with a U it was mostly too low, and came within a quarter of the measured ordering temperature for 7 of 9 in our first test but only 1 of 11 in a second, where it gave 0.1 to 2 times the measured one, and it was far too high for a ferromagnetic iodide."}, "notes": ["The couplings are from the energies of collinear orders, with the relaxed crystal held. 12 runs were made, in cells of up to 40 atoms. The k-meshes have 40 to 90 points.", "The magnons are from linear spin-wave theory without anisotropy.", "The Curie–Weiss temperature is much rougher than an ordering temperature, and can have the wrong sign where couplings compete.", "A coupling's neighbours are the number of such pairs that an atom of its first site has, on average.", "With the same couplings, quantum spins S would have mean-field and Curie–Weiss temperatures (S + 1)/S times as large as these classical ones.", "With a U the couplings and magnons may still be too strong. Classical spins order too low, which can hide that in the temperature.", "The values leave out spin–orbit coupling.", "The remaining notes are on the crystal's structure and ground state.", "In our tests on oxides of divalent Mn or Ni, the gap in r²SCAN with a U was mostly too narrow, by up to 1.8 eV.", "r²SCAN+U can choose the wrong magnetic order, or give one to a crystal that really has none."], "structure": {"cell": {"a": 5.52, "c": 14.135}, "sites": [["Pb", "3a", 0, 0, 0], ["Pb", "3a", 0, 0, 0.4764], ["Ni", "3a", 0, 0, 0.2159], ["Pd", "3a", 0, 0, 0.7059], ["O", "9b", 0.0551, 0.7085, 0.2864], ["O", "9b", 0.0994, 0.3453, 0.7798]], "relaxed_in": "r²SCAN+U (U = 2.4 eV on Ni)", "starting_structure": "a calculated one from the Alexandria database"}, "values": {"neel_temperature_K": 45, "mean_field_temperature_K": 59, "curie_weiss_temperature_K": -51, "model_keeps_the_order": true, "magnon_bandwidth_meV": 19, "fastest_magnon_speed_km_per_s": 11, "mean_spins_with_what_they_induce_μB": {"Ni": 2.0}, "chief_couplings": [{"pair": "Ni–Ni", "distance_Å": 5.52, "neighbours": 6, "spins": "67% opposed", "J_meV": -0.76}, {"pair": "Ni–Ni", "distance_Å": 5.69, "neighbours": 6, "spins": "33% opposed", "J_meV": 0.63}, {"pair": "Ni–Ni", "distance_Å": 7.93, "neighbours": 6, "spins": "opposed", "J_meV": -2.08}]}, "ground_state": {"method": "r²SCAN+U", "program": "dft", "energy_above_hull_meV_per_atom": 84, "magnetic_order": "antiferromagnetic"}, "notes_on_the_results": {"notes": ["They are fitted to E = −Σ J e·e over pairs of unit vectors, so a positive J favours parallel spins. There are 3 couplings, out to 7.9 Å, which take in those of longer bonds. The fit misses the energies by 0.07 meV per spin, where those energies span 14 meV per spin.", "All of one atom's couplings add up to: Ni +15.3 meV. In such a sum each counts as positive where it favours this order. In the model, parallel spins lie 14 meV per spin above this order, with the structure held.", "In the model this order is stable against every small turn, so no spiral, canting or other order lies lower."]}, "run_times": {"this_property": ["r²SCAN+U single point, 12 runs (spin-polarised): from 15 s (20 atoms, 81 k-points) to 1.9 min (40 atoms, 40 k-points) on 16 vCPUs (Intel Xeon), summing to 12 min.", "UppASD, classical Heisenberg Monte Carlo temperature scan with the model's ground state and spin waves (2 spins and 18 couplings per cell, supercells of some thousands of spins): 21 s on 16 vCPUs (AMD EPYC).", "Together these used 3.3 vCPU-hours."]}}